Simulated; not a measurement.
{"formula": "Y3AsO6", "space_group": "Cmc2_1", "property": "lattice thermal conductivity", "of": {"temperature_K": 300}, "method": {"name": "harmonic phonons by finite displacements in r²SCAN", "program": "Our DFT code for the forces and phonopy 4.13 for the interpolation, with our own scripts for the force constants and sums", "known_error": "In our tests of r²SCAN, 11 of 136 crystals with a measured structure had an imaginary mode, and in 7 crystals whose lowest mode was at 20i to 73i cm⁻¹, VASP's lay within 9 cm⁻¹ of it."}, "notes": ["Wavevectors q are in the reciprocal axes of the conventional cell. After ≡ comes the shortest equivalent one.", "The remaining notes are on the crystal's structure and ground state.", "The gap in r²SCAN is typically 20 to 30% too narrow, by our tests."], "structure": {"cell": {"a": 8.775, "b": 11.015, "c": 5.864}, "sites": [["Y", "4a", 0, 0.0973, 0], ["Y", "8b", 0.1952, 0.3924, 0.0406], ["As", "4a", 0, 0.3243, 0.5922], ["O", "4a", 0, 0.279, 0.1281], ["O", "4a", 0, 0.4611, 0.7704], ["O", "8b", 0.1536, 0.2447, 0.7266], ["O", "8b", 0.1637, 0.0133, 0.2692]], "relaxed_in": "r²SCAN", "starting_structure": "a calculated one from the Alexandria database"}, "values": {"conductivity_W_per_m_K": null}, "ground_state": {"method": "r²SCAN", "program": "our DFT code", "energy_above_hull_meV_per_atom": 72, "magnetic_order": "none"}, "notes_on_the_results": {"notes": ["No conductivity was calculated, since the Boltzmann equation needs every phonon to be real.", "There are imaginary modes at 3 of the 6 wavevectors that were calculated. The lowest calculated mode is 92i cm⁻¹ at the zone-boundary point q = (1, 0, 0) ≡ (0, 1, 0). It has 41% of its kinetic energy on As, 31% on O and 28% on Y. O moves furthest. So the crystal would distort at 0 K, unless zero-point motion prevents it. Heat can make such a structure stable, which harmonic phonons can't show."]}, "run_times": {"this_property": ["Our DFT code, r²SCAN single point (20 atoms, 64 k-points): 24 s on 4 vCPUs (AMD EPYC).", "Our DFT code, r²SCAN single point, 145 runs: from 7 s (20 atoms, 64 k-points) to 38 s (40 atoms, 32 k-points) on 16 vCPUs, summing to 48 min.", "Our DFT code, r²SCAN DFPT permittivity and Born charges with their ground state (20 atoms, 36 k-points, further k-points of its own for the field's response): 11 s on 16 vCPUs (Intel Xeon).", "phonopy, phonon spectrum and thermal properties from given force constants (20 atoms): 8 s on 4 vCPUs (Intel Xeon).", "phonopy, phonon density of states from given force constants (20 atoms): 2 s on 4 vCPUs (Intel Xeon).", "Together these used 13 vCPU-hours."]}}